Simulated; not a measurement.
{"formula": "BiSc3S6", "space_group": "P2_1/m", "property": "surface energy and band edges", "of": {"face": "(1 0 0)", "terminations": ["S, with Sc at 0.53 Å and S at 1.14 Å beneath it as cut", "S, with Sc at 0.42 Å, S at 0.81 Å and S at 1.24 Å beneath it as cut"]}, "method": {"name": "r²SCAN on a slab, with HSE06 for the band edges that are marked so", "program": "dft", "known_error": "In our tests on ten faces, ionisation energies were on average 0.4 eV off in HSE06 and 0.8 in r²SCAN, and up to 1.1 and 1.7 too low (MgO), and seven faces' affinities 0.3 and 0.4 eV off on average, and up to 0.9 and 1.2; the surface energy is untested."}, "notes": ["The band edges are the crystal's own, and leave out the face's states in the gap, which either side may hold.", "The cut breaks 9.6 Sc–S (2.60 to 2.87 Å) and 4.8 Bi–S (3.15 Å) bonds per nm², for the two new faces together.", "The slab's two sides differ, so its energy and stress are their means, and any pair of numbers is in the order of the terminations.", "The slab is bare and stoichiometric. A learned potential (PET-OMat) chose its cut and starting positions, from which r²SCAN relaxed it, with its middle held. A reconstruction may have been missed.", "The remaining notes are on the crystal's structure and ground state.", "Without spin–orbit coupling, the gap in r²SCAN of a compound of Pb, Bi or Po can be far wider than the real one, as it is in PbTe and Bi₂Te₃.", "With spin–orbit coupling a gap in r²SCAN is usually too narrow, so it needn't be nearer the real one than the gap without."], "values": {"mean_surface_energy_J_per_m2": 0.55, "ionisation_energy_eV": [5.79, 5.64], "electron_affinity_eV": [3.95, 3.8], "ionisation_energy_hse06_eV": [6.11, 5.9], "electron_affinity_hse06_eV": [3.68, 3.48], "empty_surface_states_below_conduction_bottom_eV": 0.21, "mean_tensile_surface_stress_averaged_over_directions_N_per_m": 0.0, "outer_atoms_move_out_from_slab_middle_A": [{"S": 0.01}, {"S": 0.27}]}, "structure": {"cell": {"a": 10.748, "b": 3.813, "c": 10.882, "beta": 109.63}, "sites": [["Bi", "2e", 0.0355, 0.25, 0.1917], ["Sc", "2e", 0.1607, 0.25, 0.5858], ["Sc", "2e", 0.4416, 0.25, 0.337], ["Sc", "2e", 0.6693, 0.25, 0.9953], ["S", "2e", 0.1223, 0.25, 0.97], ["S", "2e", 0.3911, 0.25, 0.5576], ["S", "2e", 0.4801, 0.25, 0.1144], ["S", "2e", 0.7215, 0.25, 0.7715], ["S", "2e", 0.7976, 0.25, 0.247], ["S", "2e", 0.9197, 0.25, 0.5837]], "relaxed_in": "r²SCAN", "starting_structure": "a calculated one from the Alexandria database", "slab": {"atoms": 60, "thickness_A": 30.4, "surface_cell": {"a": 3.81, "b": 10.88, "gamma": 90.0}}}, "ground_state": {"method": "r²SCAN", "program": "dft", "energy_above_hull_meV_per_atom": 47, "magnetic_order": "none"}, "notes_on_the_results": {"notes": ["The values leave out spin–orbit coupling, which takes the crystal's gap from 1.84 to 1.56 eV, and can move both band edges."]}, "run_times": {"this_property": ["The learned potential PET-OMat, first guess at the structure, which DFT may not use (20 atoms): 9 s on 4 vCPUs (Intel Xeon).", "The learned potential PET-OMat, screening and relaxations of candidate slabs, 3 runs (at most 128 atoms): from 47 s (1 face) to 4.8 min (13 faces) on 16 vCPUs, summing to 7.4 min.", "r²SCAN relaxation in a fixed cell (40 atoms, 10 k-points, cell with vacuum, 5 steps): 97 s on 4 vCPUs (Intel Xeon Platinum 8488C).", "r²SCAN single point, 3 runs: from 13 s (20 atoms, 36 k-points) to 88 s (40 atoms, 12 k-points, cell with vacuum) on 4 vCPUs, summing to 2.3 min.", "r²SCAN relaxation in a fixed cell, 5 runs (10 k-points, cell with vacuum): from 10 s (20 atoms, 5 steps) to 2.7 min (60 atoms, 7 steps) on 16 vCPUs, summing to 4.3 min.", "r²SCAN single point, 10 runs: from 7 s (40 atoms, 18 k-points) to 4.8 min (120 atoms, 40 k-points, cell with vacuum) on 16 vCPUs, summing to 12 min.", "r²SCAN single point, 4 runs: from 33 s (20 atoms, 12 k-points, cell with vacuum) to 52 s (40 atoms, 4 k-points, cell with vacuum) on 4 vCPUs (Intel Xeon), summing to 2.9 min.", "r²SCAN single point with band energies, 3 runs (12 k-points, bands at 21 k-points, cell with vacuum): from 30 s (40 atoms) to 56 s (60 atoms) on 16 vCPUs (AMD EPYC), summing to 2.3 min.", "r²SCAN single point with band energies, 2 runs (20 atoms, bands at 1 k-point): 12 s (18 k-points) and 16 s (30 k-points) on 4 vCPUs (Intel Xeon).", "HSE06 single point with band energies (20 atoms, 30 k-points, bands at 4 k-points): 38 s on 16 vCPUs (AMD EPYC).", "HSE06 single point, 3 runs (cell with vacuum): from 61 s (40 atoms, 8 k-points) to 2.1 min (40 atoms, 4 k-points) on 16 vCPUs, summing to 5.1 min.", "Together these used 9.0 vCPU-hours.", "These runs were for 4 cuts of its faces together."]}}